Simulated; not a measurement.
{"material": "amorphous SiO₂/largely crystalline HfO₂ with an oxide layer of 75% Mg and 25% La", "family": "dipole layers between amorphous silica and largely crystalline hafnia", "design": {"dopant": "La", "codopant": "Mg", "share": 75}, "added_cations_1e14_per_cm2": {"La": 1.81, "Mg": 5.44}, "method": "Learned potentials made this structure. NEP89 quenched the two films, and PET-MAD relaxed them, and then, with every mass set to 25 u, melted the middle of the stack at 5000 K, held it at 3200 K for 4.5 ps, cooled it to 1400 K in 9 ps and then to 100 K, and relaxed it. r²SCAN at 500 eV (PAW, Γ point, dipole correction) then relaxed it for up to 12 steps, towards 0.12 eV/Å. Atoms tagged 0 stayed where the potentials put them, and those tagged 2 moved as one body. The undoped stacks' and crystalline oxides' values were calculated beforehand in the DFT code, with the same PAW files. A threshold shift is the vacuum step of a blank, which is the same stack with a layer of HfO₂, less this stack's.", "check_against_measurements": "This method missed its check: for six elements, differences between mean shifts were 0.32 V off, where 0.25 was allowed and predicting no change gives 0.44. That supports a large change's direction, and not its size. The other quantities are unchecked.", "limits": "There is no silicon channel, gate metal or fixed charge, and the layer was put at the interface by hand. The potentials have no explicit long-range electrostatics. PET-MAD's energies favour large dipoles more than r²SCAN's do, so it probably exaggerates differences between layers. The slab's free faces can set its gap. The melt's height is fixed by an assumed volume for each oxide, which the added thickness mostly repeats.", "note": "This is one small glass. Its step scatters from glass to glass by 0.6 to 1.2 V, depending on the layer, so only the mean of many is a prediction. A state's shares are as the DFT code divides it among the atoms, and another division would give other shares.", "zero_of_the_shifts": "The blank only adds HfO₂ to HfO₂, which should shift nothing, yet its vacuum step lies 0.26 ± 0.05 V from that of the stack with no layer, for an unknown cause. So the zero of these shifts is unsure by about that much, and those from the blank were mostly more negative than the measured ones.", "threshold_shift_of_all_cells_V": {"mean": -0.414, "standard_error": 0.083, "cells": 127, "mean_from_the_stack_with_no_layer": -0.152}, "r2SCAN": {"vacuum_step_hafnia_less_silica_eV": -1.853, "slab_gap_eV": 3.549, "highest_filled_state_shares": {"Si": 0.04, "O": 0.94, "Hf": 0.0, "La": 0.0, "Mg": 0.02}, "lowest_empty_state_shares": {"Si": 0.0, "O": 0.39, "Hf": 0.59, "La": 0.0, "Mg": 0.01}, "threshold_shift_V": 0.058, "largest_force_left_eV_per_angstrom": 0.058, "dopants": {"La": {"effective_coordination_number": 4.34, "oxygen_bond_angstrom": 2.386, "share_of_its_oxygens_on_Si": 0.38, "share_of_its_oxygens_on_Hf": 0.5}, "Mg": {"effective_coordination_number": 4.26, "oxygen_bond_angstrom": 2.024, "share_of_its_oxygens_on_Si": 0.61, "share_of_its_oxygens_on_Hf": 0.57}}, "Si_O_Si_bridges": 39, "oxygens_on_one_Si": 18, "O_O_bonds": 0}, "structure_from_the_learned_potentials": {"cell_angstrom": [10.5, 10.5, 28.0], "elements": "Si O O Si O O Si O O O O O O O O O O O Si Si O Si O O O O Si Si O O Si O O Si Si O Si O Si Si O O O O Si Si O O O O O O O Si Si O O O Si Si Si O O Si O O O Si O O O Si O O O O Hf O O O O Hf O O O O Hf O O O O O O Hf O Hf O O Hf O O O O Hf Hf Hf Hf Hf O Hf Hf Hf Hf O Hf Hf Hf O Hf O O O O Hf O Hf O O O O O O O O O O Hf O O Hf O Hf O O La La O Mg O Mg Mg Mg Mg Mg O O O O O O O", "tags": "00100110100011011001000010011011101100100111100001101101110010010111010111121121111211222212122221221222112121112122112211122111221212221122211211111111111111111", "positions_angstrom": [[9.808, 4.388, 5.816], [6.827, 3.411, 7.61], [0.582, 7.95, 10.248], [0.954, 9.727, 6.264], [6.502, 7.398, 5.268], [3.259, 8.504, 9.004], [2.972, 4.489, 9.004], [2.878, 5.903, 8.172], [8.502, 7.437, 9.639], [0.759, 0.532, 5.278], [5.803, 4.938, 5.82], [9.678, 7.114, 7.272], [4.972, 6.757, 9.631], [9.357, 9.444, 11.925], [9.866, 4.404, 7.431], [2.503, 10.065, 11.225], [9.561, 1.386, 11.678], [4.779, 7.23, 7.105], [6.358, 0.833, 6.252], [8.808, 0.112, 10.979], [8.28, 4.0, 5.422], [10.03, 7.358, 5.708], [0.396, 3.266, 5.324], [7.738, 0.859, 7.15], [6.061, 4.437, 10.062], [0.888, 8.255, 5.582], [6.811, 3.658, 6.014], [2.919, 3.718, 14.128], [7.204, 0.155, 11.279], [4.859, 0.7, 6.968], [10.442, 4.203, 8.925], [5.354, 6.019, 12.119], [5.038, 1.53, 12.037], [3.263, 0.778, 7.402], [5.81, 3.332, 8.889], [3.47, 4.825, 10.54], [3.914, 7.117, 8.448], [10.159, 9.804, 7.286], [9.076, 2.902, 11.334], [6.037, 6.415, 6.463], [4.265, 3.652, 8.429], [3.74, 8.653, 17.987], [7.496, 2.897, 11.648], [1.532, 3.758, 8.92], [4.973, 5.51, 10.654], [0.844, 1.93, 6.129], [7.196, 6.24, 7.622], [6.655, 10.052, 5.271], [10.175, 5.834, 5.142], [6.543, 9.174, 14.342], [10.341, 5.554, 9.739], [2.39, 1.992, 6.692], [4.959, 9.994, 10.358], [5.803, 0.814, 10.771], [7.415, 8.677, 5.665], [4.521, 3.843, 13.731], [9.511, 3.183, 9.802], [3.14, 0.715, 9.004], [9.21, 0.554, 7.798], [8.287, 7.394, 8.04], [2.326, 8.772, 14.436], [6.299, 2.237, 5.407], [8.869, 8.301, 5.021], [3.401, 9.857, 9.893], [10.222, 1.77, 7.328], [9.434, 6.625, 11.988], [9.81, 3.817, 12.459], [9.239, 3.985, 13.958], [7.6, 8.695, 7.307], [9.044, 0.258, 9.382], [2.43, 9.941, 6.932], [9.907, 6.933, 10.444], [2.782, 3.183, 15.748], [6.635, 1.594, 14.556], [9.717, 2.767, 15.003], [6.299, 8.982, 22.968], [6.251, 5.575, 16.465], [3.755, 7.97, 14.57], [2.801, 8.985, 22.97], [7.114, 2.457, 18.34], [2.416, 5.208, 13.934], [1.805, 9.203, 17.687], [5.901, 6.517, 14.786], [4.545, 6.579, 20.966], [8.964, 8.084, 14.358], [9.92, 5.223, 14.768], [4.544, 2.581, 22.542], [9.797, 6.543, 22.927], [1.047, 9.304, 21.157], [2.797, 3.73, 22.979], [2.28, 2.38, 13.474], [6.295, 1.288, 22.913], [1.295, 0.639, 17.022], [2.798, 10.419, 21.436], [1.04, 1.334, 20.957], [6.299, 10.42, 21.44], [4.543, 1.329, 20.956], [1.373, 8.145, 13.31], [9.799, 10.423, 21.443], [9.799, 8.987, 22.974], [9.77, 5.094, 19.332], [4.548, 9.302, 21.151], [8.048, 1.332, 20.96], [4.549, 7.835, 22.546], [0.956, 1.582, 18.819], [8.172, 0.779, 18.704], [1.045, 2.581, 22.547], [6.221, 2.948, 13.198], [6.292, 3.73, 22.97], [7.962, 4.169, 18.941], [6.189, 1.716, 16.522], [5.366, 8.497, 15.742], [8.05, 7.836, 22.547], [6.407, 10.38, 19.276], [6.296, 5.17, 21.446], [2.796, 5.171, 21.452], [10.019, 4.077, 16.568], [8.202, 4.846, 17.037], [1.048, 7.838, 22.552], [9.795, 1.291, 22.917], [4.493, 1.912, 17.875], [2.898, 5.514, 19.297], [2.136, 3.064, 18.614], [9.797, 5.173, 21.453], [8.051, 6.582, 20.965], [1.03, 6.014, 18.861], [9.936, 0.098, 19.284], [6.333, 5.177, 19.202], [8.048, 4.056, 21.16], [8.052, 9.304, 21.154], [0.687, 7.871, 18.469], [2.798, 6.542, 22.923], [5.602, 3.619, 16.332], [2.793, 1.288, 22.908], [1.047, 4.057, 21.165], [6.301, 6.54, 22.917], [3.608, 3.767, 17.481], [2.567, 0.1, 19.252], [4.543, 4.053, 21.154], [8.046, 2.584, 22.547], [9.795, 3.732, 22.979], [4.528, 0.036, 18.595], [6.176, 7.452, 17.245], [1.043, 6.584, 20.969], [7.389, 7.359, 12.853], [8.555, 10.215, 14.49], [1.564, 8.6, 15.854], [4.575, 6.694, 18.842], [5.161, 10.39, 16.612], [3.166, 0.886, 12.562], [1.973, 1.382, 15.259], [10.464, 6.856, 13.765], [4.172, 6.09, 13.731], [0.862, 9.075, 11.682], [4.348, 5.614, 17.163], [7.902, 0.478, 16.777], [5.958, 1.842, 9.525], [7.627, 4.226, 13.98], [1.058, 5.11, 17.091], [9.74, 2.613, 18.132], [2.63, 10.357, 14.202]]}, "structure_after_r2SCAN": {"cell_angstrom": [10.5, 10.5, 28.0], "elements": "Si O O Si O O Si O O O O O O O O O O O Si Si O Si O O O O Si Si O O Si O O Si Si O Si O Si Si O O O O Si Si O O O O O O O Si Si O O O Si Si Si O O Si O O O Si O O O Si O O O O Hf O O O O Hf O O O O Hf O O O O O O Hf O Hf O O Hf O O O O Hf Hf Hf Hf Hf O Hf Hf Hf Hf O Hf Hf Hf O Hf O O O O Hf O Hf O O O O O O O O O O Hf O O Hf O Hf O O La La O Mg O Mg Mg Mg Mg Mg O O O O O O O", "tags": "00100110100011011001000010011011101100100111100001101101110010010111010111121121111211222212122221221222112121112122112211122111221212221122211211111111111111111", "positions_angstrom": [[9.808, 4.388, 5.816], [6.827, 3.411, 7.61], [0.647, 8.042, 10.107], [0.954, 9.727, 6.264], [6.502, 7.398, 5.268], [3.305, 8.523, 9.015], [3.002, 4.505, 9.02], [2.878, 5.903, 8.172], [8.55, 7.426, 9.64], [0.759, 0.532, 5.278], [5.803, 4.938, 5.82], [9.678, 7.114, 7.272], [5.002, 6.758, 9.595], [9.418, 9.444, 11.885], [9.866, 4.404, 7.431], [2.557, 10.136, 11.199], [9.655, 1.381, 11.665], [4.779, 7.23, 7.105], [6.358, 0.833, 6.252], [8.86, 0.131, 10.965], [8.28, 4.0, 5.422], [10.03, 7.358, 5.708], [0.396, 3.266, 5.324], [7.738, 0.859, 7.15], [6.095, 4.43, 10.052], [0.888, 8.255, 5.582], [6.811, 3.658, 6.014], [3.114, 3.848, 14.036], [7.27, 0.194, 11.272], [4.859, 0.7, 6.968], [10.508, 4.214, 8.893], [5.517, 6.087, 12.055], [5.158, 1.609, 12.028], [3.263, 0.778, 7.402], [5.816, 3.333, 8.88], [3.523, 4.862, 10.549], [3.914, 7.117, 8.448], [10.159, 9.804, 7.286], [9.216, 2.91, 11.295], [6.037, 6.415, 6.463], [4.265, 3.652, 8.429], [4.08, 8.731, 17.832], [7.641, 2.957, 11.593], [1.583, 3.746, 8.915], [5.041, 5.534, 10.635], [0.844, 1.93, 6.129], [7.196, 6.24, 7.622], [6.655, 10.052, 5.271], [10.175, 5.834, 5.142], [6.864, 9.209, 14.27], [10.441, 5.583, 9.679], [2.39, 1.992, 6.692], [5.011, 10.025, 10.369], [5.868, 0.843, 10.766], [7.415, 8.677, 5.665], [4.717, 3.953, 13.661], [9.615, 3.175, 9.766], [3.182, 0.738, 9.0], [9.21, 0.554, 7.798], [8.287, 7.394, 8.04], [2.586, 8.879, 14.313], [6.299, 2.237, 5.407], [8.869, 8.301, 5.021], [3.458, 9.884, 9.882], [10.222, 1.77, 7.328], [9.684, 6.671, 11.934], [10.003, 3.823, 12.376], [9.463, 4.017, 13.881], [7.6, 8.695, 7.307], [9.061, 0.267, 9.377], [2.43, 9.941, 6.932], [10.028, 6.975, 10.355], [3.037, 3.296, 15.651], [6.912, 1.658, 14.446], [9.952, 2.808, 14.927], [6.679, 9.079, 22.825], [6.598, 5.647, 16.333], [4.039, 8.117, 14.41], [3.181, 9.082, 22.827], [7.47, 2.549, 18.222], [2.615, 5.348, 13.867], [2.139, 9.291, 17.576], [6.162, 6.596, 14.679], [4.925, 6.677, 20.823], [9.285, 8.085, 14.308], [10.196, 5.248, 14.65], [4.924, 2.679, 22.399], [10.177, 6.64, 22.784], [1.427, 9.401, 21.014], [3.177, 3.827, 22.836], [2.442, 2.528, 13.386], [6.675, 1.386, 22.77], [1.614, 0.728, 16.903], [3.178, 10.516, 21.293], [1.42, 1.431, 20.814], [6.679, 10.517, 21.297], [4.923, 1.426, 20.813], [1.605, 8.244, 13.214], [10.179, 10.521, 21.3], [10.179, 9.084, 22.832], [10.143, 5.174, 19.2], [4.928, 9.399, 21.008], [8.428, 1.43, 20.818], [4.929, 7.933, 22.403], [1.31, 1.674, 18.686], [8.545, 0.879, 18.569], [1.425, 2.679, 22.404], [6.406, 3.026, 13.149], [6.672, 3.828, 22.826], [8.321, 4.258, 18.811], [6.531, 1.786, 16.413], [5.654, 8.553, 15.641], [8.43, 7.933, 22.404], [6.77, 10.491, 19.14], [6.676, 5.267, 21.303], [3.176, 5.268, 21.309], [10.358, 4.161, 16.445], [8.552, 4.943, 16.924], [1.428, 7.935, 22.409], [10.175, 1.388, 22.774], [4.827, 1.979, 17.735], [3.28, 5.582, 19.154], [2.465, 3.172, 18.47], [10.177, 5.27, 21.31], [8.431, 6.679, 20.822], [1.402, 6.074, 18.718], [10.307, 0.183, 19.154], [6.686, 5.255, 19.073], [8.428, 4.153, 21.017], [8.432, 9.402, 21.011], [1.06, 7.929, 18.345], [3.178, 6.64, 22.78], [5.942, 3.694, 16.218], [3.173, 1.386, 22.765], [1.427, 4.154, 21.022], [6.681, 6.637, 22.774], [3.958, 3.854, 17.351], [2.927, 0.192, 19.114], [4.923, 4.15, 21.012], [8.426, 2.681, 22.404], [10.175, 3.83, 22.836], [4.885, 0.109, 18.461], [6.513, 7.52, 17.126], [1.423, 6.682, 20.826], [7.649, 7.407, 12.778], [8.903, 10.226, 14.426], [1.886, 8.674, 15.758], [4.939, 6.781, 18.686], [5.521, 10.451, 16.499], [3.262, 1.013, 12.455], [2.208, 1.504, 15.161], [10.779, 6.87, 13.684], [4.39, 6.205, 13.676], [0.95, 9.098, 11.595], [4.682, 5.698, 17.003], [8.246, 0.557, 16.659], [5.993, 1.844, 9.503], [7.856, 4.302, 13.919], [1.383, 5.231, 16.932], [10.084, 2.695, 18.022], [2.816, 10.477, 14.1]]}, "run_times": ["melt and quench of 2 cells with the learned potential PET-MAD, 64 runs (161 atoms): 1,964 to 5,217 s each on 4 vCPUs (AMD EPYC, Intel Xeon).", "r²SCAN relaxation, 127 runs (161 atoms): 102 to 968 s each on 16 vCPUs (AMD EPYC, Intel Xeon).", "HSE06 single point, 4 runs (161 atoms): 380 to 702 s each on 16 vCPUs (AMD EPYC, Intel Xeon)."]}